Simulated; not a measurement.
{"formula": "RbUS4", "space_group": "C2/c", "property": "magnetic ground state among collinear orders", "method": {"name": "r²SCAN+rVV10", "program": "dft", "known_error": "On compounds of Ce, Yb and the actinides in our tests, it told rightly whether a magnet has a net moment or is an antiferromagnet in 29 of 41, and gave moments to 30 of 43 that have no magnetic order. Its competing phases and elements may have used any of our builds. Put on one zero, their energies agreed within 0.13 meV per atom in nine of ten, but about one magnetic run in fifty ended in another state."}, "notes": ["The moments are spins alone, and a site's is that within a sphere whose radius is about 0.4 of its atom's shortest bond.", "A label such as S1 counts that element's sites, in the structure's order.", "The values with spin–orbit coupling rest on a further run, with no atom moved and the spins started along c. All the others leave it out. A small change in an actinide's spin doesn't show that the coupling matters little.", "A partly filled 5f shell has several states in r²SCAN, and a calculation can end in one that is up to 0.1 eV per atom above the lowest, with another gap and another ranking of the magnetic orders.", "The moments on uranium are the spins alone, without the orbital moment, which opposes the spin and is usually as large or larger. The real moments on uranium, and their order, may be quite different, or they may vanish.", "r²SCAN puts the filled 5f levels of uranium too high and the empty ones too low, so the real gap may be much wider than r²SCAN's.", "With spin–orbit coupling a gap in r²SCAN+rVV10 is usually too narrow, so it needn't be nearer the real one than the gap without."], "caution": "Some of these results are doubtful; see the notes after them.", "structure": {"cell": {"a": 9.692, "b": 10.573, "c": 7.105, "beta": 106.2}, "sites": [["Rb", "4e", 0, 0.1436, 0.25], ["U", "4e", 0, 0.5848, 0.25], ["S", "8f", 0.1043, 0.185, 0.8421], ["S", "8f", 0.1498, 0.4212, 0.4947]], "relaxed_in": "r²SCAN+rVV10", "starting_structure": "a calculated one from the Alexandria database"}, "values": {"magnetic_order": "antiferromagnetic", "kind_of_order_is_decided_in_this_method": true, "net_moment_μB_per_formula_unit": 0.0, "site_moments_μB": {"U": [1.21, -1.21], "S1": [0.03, -0.03]}, "with_spin_orbit": {"sizes_of_spin_moments_μB": {"U": 1.08}}, "without_it_on_the_same_k_points": {"sizes_of_spin_moments_μB": {"U": 1.21}}, "list_of_orders": [{"order": "the ground state's order (spins opposed in all of the U–U pairs at 3.98 Å, all at 6.22 Å and none at 7.17 Å)", "energy_meV_per_magnetic_atom": -5.4}, {"order": "spins opposed in all of the U–U pairs at 3.98 Å, half at 6.22 Å and half at 7.17 Å", "energy_meV_per_magnetic_atom": -5.0}, {"order": "spins opposed in all of the U–U pairs at 3.98 Å, none at 6.22 Å and all at 7.17 Å", "energy_meV_per_magnetic_atom": -4.6}, {"order": "spins opposed in half of the U–U pairs at 3.98 Å, none at 6.22 Å and half at 7.17 Å", "energy_meV_per_magnetic_atom": -2.8}, {"order": "parallel spins", "energy_meV_per_magnetic_atom": 0}]}, "ground_state": {"method": "r²SCAN+rVV10", "program": "dft", "energy_above_hull_meV_per_atom": 101}, "notes_on_the_results": {"notes": ["By their coarse meshes of k-points, the list's energies can be several meV off.", "The crystal's relaxation moved far from the starting structure.", "Spins are opposed in all of the U–U pairs at 3.98 Å. The spins form alternating (001) layers, 3.4 Å apart.", "This is the lowest state found from 11 collinear starts. The list's distances and energies, per U, are from rougher runs with fewer k-points, on the structure relaxed from parallel spins. With the full k-points, and relaxed only where that promised a gain, this state lies 5.4 meV per U below parallel spins. Relaxing this order promised next to no gain, so its structure is the one to which the parallel start relaxed. The list leaves out further states, from −2.7 up."]}}